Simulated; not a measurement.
{"series": "The cleavage of B20 crystals on (1 1 0)", "what_changes": "the crystal", "about": "These values are gathered from the members' own records, and the series may have further members that aren't given here. A pair of members is compared in the methods that have both. The methods disagree on it if two put it in opposite orders, each by more than any stated margin, and it's otherwise too close to tell if one is within that margin. Signs are counted likewise. A percentage is null where the mean size is within the margin. Agreement between methods doesn't show that they're right.", "quantities": [{"quantity": "the lowest relaxed work of separation, in J/m²", "methods_and_checks": ["The work of separation is the energy to part the crystal at a cut, per unit area, and so is the sum of the two new faces' energies. The rigid one moves the two sides apart with no atom relaxed, and the traction is its slope with the opening. r²SCAN relaxed a member in VASP 6.6.1 (a patched build), and any other functional is a single point on its structures, strained to its own lattice but for HSE06 and r²SCAN+rVV10. The main method missed its check against published measurements, most of them taken from abstracts or at second hand: Griffith's toughness was off by 64% (1.3 MPa√m) at the median of 12 measured planes of metallic crystals, and too low in 9, as plastic flow adds to the real one, and the order was right in 60% of the pairs whose measurements differ by over 30%. The plane of lowest toughness was one that is seen to cleave most readily in 36 of 47 crystals."], "members": [{"member": "CoSi", "note": "No wider cell was searched. From either of two starts, a single point for PBEsol's value kept under half the moments of the state that it repeats, so it may be another magnetic state's. From either of two starts, a single point for RPBE's value kept under half the moments of the state that it repeats, so it may be another magnetic state's. r²SCAN gave the host's atoms at the faces moments of up to 1.12 μB, though the crystal isn't a magnet. It tends to overstate metals' magnetism.", "r2SCAN": 4.15, "PBEsol": 4.78, "RPBE": 3.62, "r2SCAN+rVV10": 4.79}, {"member": "RhSi", "note": "No wider cell was searched.", "r2SCAN": 3.27, "PBEsol": 3.69, "RPBE": 2.66, "r2SCAN+rVV10": 3.92}], "agreement": {"margin": 0.03, "all methods": {"on_each_member's_sign": {"agree": 2, "disagree": 0}, "on_each_pair's_order": {"agree": 1, "disagree": 0}}, "PBEsol against r2SCAN": {"on_each_member's_sign": {"agree": 2, "disagree": 0}, "on_each_pair's_order": {"agree": 1, "disagree": 0}, "mean_difference": 0.525, "mean_absolute_difference_as_percent_of_the_mean_size": 14.2, "mean_absolute_difference_in_changes_between_members_as_percent_of_their_mean_size": 23.9}, "RPBE against r2SCAN": {"on_each_member's_sign": {"agree": 2, "disagree": 0}, "on_each_pair's_order": {"agree": 1, "disagree": 0}, "mean_difference": -0.57, "mean_absolute_difference_as_percent_of_the_mean_size": 15.4, "mean_absolute_difference_in_changes_between_members_as_percent_of_their_mean_size": 9.1}, "r2SCAN+rVV10 against r2SCAN": {"on_each_member's_sign": {"agree": 2, "disagree": 0}, "on_each_pair's_order": {"agree": 1, "disagree": 0}, "mean_difference": 0.645, "mean_absolute_difference_as_percent_of_the_mean_size": 17.4, "mean_absolute_difference_in_changes_between_members_as_percent_of_their_mean_size": 1.1}}}, {"quantity": "the rigid work of separation, in J/m²", "methods_and_checks": ["The work of separation is the energy to part the crystal at a cut, per unit area, and so is the sum of the two new faces' energies. The rigid one moves the two sides apart with no atom relaxed, and the traction is its slope with the opening. r²SCAN relaxed a member in VASP 6.6.1 (a patched build), and any other functional is a single point on its structures, strained to its own lattice but for HSE06 and r²SCAN+rVV10. The main method missed its check against published measurements, most of them taken from abstracts or at second hand: Griffith's toughness was off by 64% (1.3 MPa√m) at the median of 12 measured planes of metallic crystals, and too low in 9, as plastic flow adds to the real one, and the order was right in 60% of the pairs whose measurements differ by over 30%. The plane of lowest toughness was one that is seen to cleave most readily in 36 of 47 crystals."], "members": [{"member": "CoSi", "note": "No wider cell was searched. From either of two starts, a single point for PBEsol's value kept under half the moments of the state that it repeats, so it may be another magnetic state's. From either of two starts, a single point for RPBE's value kept under half the moments of the state that it repeats, so it may be another magnetic state's. r²SCAN gave the host's atoms at the faces moments of up to 1.12 μB, though the crystal isn't a magnet. It tends to overstate metals' magnetism.", "r2SCAN": 4.35, "PBEsol": 4.98, "RPBE": 3.82, "r2SCAN+rVV10": 4.99}, {"member": "RhSi", "note": "No wider cell was searched.", "r2SCAN": 3.65, "PBEsol": 4.05, "RPBE": 3.0, "r2SCAN+rVV10": 4.3}], "agreement": {"margin": 0.03, "all methods": {"on_each_member's_sign": {"agree": 2, "disagree": 0}, "on_each_pair's_order": {"agree": 1, "disagree": 0}}, "PBEsol against r2SCAN": {"on_each_member's_sign": {"agree": 2, "disagree": 0}, "on_each_pair's_order": {"agree": 1, "disagree": 0}, "mean_difference": 0.515, "mean_absolute_difference_as_percent_of_the_mean_size": 12.9, "mean_absolute_difference_in_changes_between_members_as_percent_of_their_mean_size": 32.9}, "RPBE against r2SCAN": {"on_each_member's_sign": {"agree": 2, "disagree": 0}, "on_each_pair's_order": {"agree": 1, "disagree": 0}, "mean_difference": -0.59, "mean_absolute_difference_as_percent_of_the_mean_size": 14.7, "mean_absolute_difference_in_changes_between_members_as_percent_of_their_mean_size": 17.1}, "r2SCAN+rVV10 against r2SCAN": {"on_each_member's_sign": {"agree": 2, "disagree": 0}, "on_each_pair's_order": {"agree": 1, "disagree": 0}, "mean_difference": 0.645, "mean_absolute_difference_as_percent_of_the_mean_size": 16.1, "mean_absolute_difference_in_changes_between_members_as_percent_of_their_mean_size": 1.4}}}, {"quantity": "the peak of the rigid traction, in GPa", "methods_and_checks": ["The work of separation is the energy to part the crystal at a cut, per unit area, and so is the sum of the two new faces' energies. The rigid one moves the two sides apart with no atom relaxed, and the traction is its slope with the opening. r²SCAN relaxed a member in VASP 6.6.1 (a patched build), and any other functional is a single point on its structures, strained to its own lattice but for HSE06 and r²SCAN+rVV10. The main method missed its check against published measurements, most of them taken from abstracts or at second hand: Griffith's toughness was off by 64% (1.3 MPa√m) at the median of 12 measured planes of metallic crystals, and too low in 9, as plastic flow adds to the real one, and the order was right in 60% of the pairs whose measurements differ by over 30%. The plane of lowest toughness was one that is seen to cleave most readily in 36 of 47 crystals."], "members": [{"member": "CoSi", "note": "No wider cell was searched. From either of two starts, a single point for PBEsol's value kept under half the moments of the state that it repeats, so it may be another magnetic state's. From either of two starts, a single point for RPBE's value kept under half the moments of the state that it repeats, so it may be another magnetic state's. r²SCAN gave the host's atoms at the faces moments of up to 1.12 μB, though the crystal isn't a magnet. It tends to overstate metals' magnetism.", "r2SCAN": 39.0, "PBEsol": 38.6, "RPBE": 33.2, "r2SCAN+rVV10": 40.4}, {"member": "RhSi", "note": "No wider cell was searched.", "r2SCAN": 30.0, "PBEsol": 31.3, "RPBE": 26.4, "r2SCAN+rVV10": 31.5}], "agreement": {"margin": 0.3, "all methods": {"on_each_member's_sign": {"agree": 2, "disagree": 0}, "on_each_pair's_order": {"agree": 1, "disagree": 0}}, "PBEsol against r2SCAN": {"on_each_member's_sign": {"agree": 2, "disagree": 0}, "on_each_pair's_order": {"agree": 1, "disagree": 0}, "mean_difference": 0.45, "mean_absolute_difference_as_percent_of_the_mean_size": 2.5, "mean_absolute_difference_in_changes_between_members_as_percent_of_their_mean_size": 18.9}, "RPBE against r2SCAN": {"on_each_member's_sign": {"agree": 2, "disagree": 0}, "on_each_pair's_order": {"agree": 1, "disagree": 0}, "mean_difference": -4.7, "mean_absolute_difference_as_percent_of_the_mean_size": 13.6, "mean_absolute_difference_in_changes_between_members_as_percent_of_their_mean_size": 24.4}, "r2SCAN+rVV10 against r2SCAN": {"on_each_member's_sign": {"agree": 2, "disagree": 0}, "on_each_pair's_order": {"agree": 1, "disagree": 0}, "mean_difference": 1.45, "mean_absolute_difference_as_percent_of_the_mean_size": 4.2, "mean_absolute_difference_in_changes_between_members_as_percent_of_their_mean_size": 1.1}}}, {"quantity": "Griffith's toughness at its least, in MPa√m", "methods_and_checks": ["The work of separation is the energy to part the crystal at a cut, per unit area, and so is the sum of the two new faces' energies. The rigid one moves the two sides apart with no atom relaxed, and the traction is its slope with the opening. r²SCAN relaxed a member in VASP 6.6.1 (a patched build), and any other functional is a single point on its structures, strained to its own lattice but for HSE06 and r²SCAN+rVV10. The main method missed its check against published measurements, most of them taken from abstracts or at second hand: Griffith's toughness was off by 64% (1.3 MPa√m) at the median of 12 measured planes of metallic crystals, and too low in 9, as plastic flow adds to the real one, and the order was right in 60% of the pairs whose measurements differ by over 30%. The plane of lowest toughness was one that is seen to cleave most readily in 36 of 47 crystals."], "members": [{"member": "CoSi", "note": "No wider cell was searched. From either of two starts, a single point for PBEsol's value kept under half the moments of the state that it repeats, so it may be another magnetic state's. From either of two starts, a single point for RPBE's value kept under half the moments of the state that it repeats, so it may be another magnetic state's. r²SCAN gave the host's atoms at the faces moments of up to 1.12 μB, though the crystal isn't a magnet. It tends to overstate metals' magnetism.", "r2SCAN": 1.23}, {"member": "RhSi", "note": "No wider cell was searched.", "r2SCAN": 0.96}]}]}